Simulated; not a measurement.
{"formula": "Sc6Fe2Co", "space_group": "Immm", "property": "Bader charges", "method": {"name": "r²SCAN, with Bader's analysis of the density", "program": "our DFT code", "known_error": "In our tests on over 100 crystals, our DFT code's and VASP's mean charges of an element differed by 0.01 e in the median, and by about 0.3 e at most, in perchlorates, where our DFT code's match a calculation with all the electrons."}, "notes": ["Sites are numbered by element in the order of the structure's list, and are given only where an element's atoms differ by 0.05 e or more.", "A Bader charge is not an oxidation state: in a salt it's usually smaller, and in an alloy it also counts how the atoms share the space.", "Our own script averages the atoms' charges, and gives any maximum of the density on a bond between two like atoms of a non-metal or metalloid to those atoms.", "Electrons between the atoms, as in an electride, count as an atom's unless the density has a maximum there.", "The remaining notes are on the crystal's structure and ground state.", "r²SCAN puts the magnetic metals Cr, Fe and Co too low in energy beside many of their compounds, so one that has been made can seem unstable, most of all where that element is among its competing phases.", "r²SCAN can give a metal moments that are too large, or that the real one lacks, and can choose the wrong order."], "values": {"mean_charges_e": {"Sc": 1.13, "Fe": -2.02, "Co": -2.76}, "charges_of_unlike_sites_e": {"Sc1": 1.14, "Sc2": 1.17, "Sc3": 1.09, "Fe1": -1.86, "Fe2": -2.17, "Co1": -2.64, "Co2": -2.87}, "mean_basin_volumes_Å3": {"Sc": 14.6, "Fe": 26.8, "Co": 32.9}}, "structure": {"cell": {"a": 8.789, "b": 8.751, "c": 9.061}, "sites": [["Sc", "8l", 0, 0.1738, 0.2113], ["Sc", "8m", 0.3271, 0, 0.2552], ["Sc", "8n", 0.312, 0.2659, 0], ["Fe", "4e", 0.1333, 0, 0], ["Fe", "4g", 0, 0.3774, 0], ["Co", "2b", 0, 0.5, 0.5], ["Co", "2c", 0.5, 0.5, 0]], "relaxed_in": "r²SCAN", "starting_structure": "a calculated one from the Alexandria database"}, "ground_state": {"method": "r²SCAN", "program": "our DFT code", "energy_above_hull_meV_per_atom": 112, "magnetic_order": "ferrimagnetic"}, "run_times": {"this_property": ["Our DFT code, r²SCAN single point with Bader charges (18 atoms, 256 k-points, spin-polarised): 1.7 min on 16 vCPUs (Intel Xeon)."]}}